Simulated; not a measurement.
{"formula": "PdAu5In2", "space_group": "Pbam", "property": "optical response and colour of a metal", "method": {"name": "r²SCAN", "program": "dft", "known_error": "In our tests on 21 metals, its reflectance near 633 nm missed the measured one by 4 percentage points in the median, but by 19 to 28 in copper, TiN and AuAl₂, and in an earlier test by 38 in VN."}, "notes": ["The spectrum is that of independent particles, without local fields or spin–orbit coupling. The free electrons' damping isn't calculated, but taken as 0.1 eV. The transitions between bands are smeared by 0.1 eV, and their lifetimes, which would smooth peaks and dips, are left out.", "A reflectance is a flat surface's at normal incidence, and the colour is that of its mirror reflection in daylight. They and ε are means over polarisations. The film is free-standing and has that mean ε, and the sunlight is AM1.5G. The sphere is far smaller than the wavelength, and a value for a range is a mean over photon energy.", "r²SCAN puts the filled d bands of Au too high, so any transitions from them begin too low, in a true metal by some tenths of an eV.", "The lowest plasmon is taken as the first energy at which ε₁ rises through zero with an ε₂ under 2, or under 5 if that zero is sharp."], "values": {"unscreened_plasma_energy_of_free_electrons_eV": 6.86, "polarisation_of_plasmon_and_onset": "none, as they are those of the mean ε", "lowest_plasmon_eV": null, "interband_onset_eV": null, "reflectance_percent": {"450 nm": 53, "550 nm": 58, "633 nm": 61, "650 nm": 62}, "permittivity_at_633_nm": {"ε1": -7.2, "ε2": 12}, "interband_ε2": {"0.5 eV": 59, "0.75 eV": 21, "1 eV": 11, "1.25 eV": 8.7, "1.5 eV": 9.6, "2 eV": 12, "3 eV": 9.6, "5 eV": 5.5}, "plasmonic_quality_−ε1/ε2_at_633_nm": 0.59, "colour_CIELAB": {"L*": 81, "a*": 0, "b*": 4, "C*": 4}, "sunlight_absorbed_by_an_opaque_piece_percent": 28, "daylight_through_a_10_nm_film_percent": 32, "width_of_hyperbolic_range_eV": 0.0, "absorption_of_a_small_sphere_in_water_um2_per_um3": {"400 to 700 nm": 23, "700 to 1350 nm": 4.3}, "mean_interband_ε2_from_800_to_2500_nm": 17}, "structure": {"cell": {"a": 5.894, "b": 11.816, "c": 4.122}, "sites": [["Pd", "2a", 0, 0, 0], ["Au", "2c", 0, 0.5, 0], ["Au", "4g", 0.0067, 0.2511, 0], ["Au", "4h", 0.2476, 0.627, 0.5], ["In", "4h", 0.236, 0.8811, 0.5]], "relaxed_in": "r²SCAN", "starting_structure": "a calculated one from the Alexandria database"}, "ground_state": {"method": "r²SCAN", "program": "dft", "energy_above_hull_meV_per_atom": 15, "magnetic_order": "none"}, "notes_on_the_results": {"notes": ["The free electrons' plasma energy is 6.86 eV (6.8 along a, 6.8 along b and 6.9 along c). The mean ε₁ first rises through zero at 9.61 eV, but with an ε₂ of 2.5 that is too damped to count as a plasmon. With such a loss a zero counts only if its width is under a fifth of its energy, and this one's width is more than that energy. The mean ε has no plasmon up to 24 eV.", "Up to 8 eV, the mean ε₂ of the transitions between bands has a local peak of 13 at 2.2 eV. It is already over 1 at 0.3 eV, the lowest energy that is looked at, so no onset is given.", "At 633 nm, depending on the polarisation, it reflects 58% along a, 61% along b and 63% along c, a contrast of 5 points.", "The absorption of a small sphere of it in water has no strong, clear peak between 0.5 and 5 eV, but rises to 78 μm² per μm³ by 5 eV. The sphere's plasmon needs ε₁ near −3.5 and a small ε₂."]}, "run_times": {"this_property": ["r²SCAN single point with independent-particle optics (16 atoms, 216 k-points, 108-point k-mesh for the optics, 236 bands, k·p interpolation between the k-points): 8.2 min on 4 vCPUs (Intel Xeon)."]}}